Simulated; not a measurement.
{"formula": "Cu2Mn3O8", "space_group": "C2", "property": "a calculation that gave no result", "of": {"calculation": "magnetocrystalline anisotropy", "settings": {"functional": "r2SCAN", "self-consistent": false}}, "method": {"name": "magnetocrystalline anisotropy, for the crystal as relaxed in r²SCAN+U (U = 3 eV on Cu and 1.7 eV on Mn)", "program": "dft"}, "notes": ["The remaining notes are on the crystal's structure and ground state.", "In our tests on ten oxides and oxychlorides of divalent Cu, the gap in r²SCAN with a U missed measured ones by 0.4 eV on average, and was from 1.0 too narrow to 0.4 too wide.", "r²SCAN+U can choose the wrong magnetic order, or give one to a crystal that really has none.", "Where Cu is beyond divalent, the gap and the moments can be false: r²SCAN with a U gave both to LaCuO₃, whose films are paramagnetic metals (Wang et al., arXiv:2504.07369, 2025).", "With a U, an order of the d orbitals can distort a crystal far more than it really does."], "caution": "The crystal's structure or ground state is in some doubt; see the notes after the results.", "structure": {"cell": {"a": 10.034, "b": 5.726, "c": 4.808, "beta": 107.53}, "sites": [["Cu", "4c", 0.2254, 0, 0.6786], ["Mn", "2a", 0, 0.1744, 0], ["Mn", "2a", 0, 0.694, 0], ["Mn", "2b", 0, 0.4382, 0.5], ["O", "4c", 0.1038, 0.4362, 0.9017], ["O", "4c", 0.1062, 0.9362, 0.9193], ["O", "4c", 0.1109, 0.2122, 0.3897], ["O", "4c", 0.1145, 0.6625, 0.391]], "relaxed_in": "r²SCAN+U (U = 3 eV on Cu and 1.7 eV on Mn)", "starting_structure": "a calculated one from the Alexandria database"}, "ground_state": {"method": "r²SCAN+U", "program": "dft", "energy_above_hull_meV_per_atom": 32, "magnetic_order": "ferrimagnetic"}, "notes_on_the_results": {"notes": ["The anisotropy is not settled, since the spins' response to spin–orbit coupling comes out unstable. An unstable response may be the method's fault, or the calculated collinear order may be no minimum.", "The remaining notes are on the crystal's structure and ground state.", "The crystal's relaxation moved far from the starting structure.", "The crystal's relaxation began in space group C2/m with 13 atoms in the primitive cell, and didn't keep that symmetry.", "Another structure of this formula, a measured one (COD 2106773) in space group C2/m, lies 27 meV per atom below the crystal."]}, "run_times": {"this_calculation": ["r²SCAN single point with force-theorem magnetic anisotropy, stopped by an error, 3 runs (13 atoms, 64 k-points, spin-polarised): 30 to 44 s each on 16 vCPUs (AMD EPYC), summing to 1.7 min."]}}